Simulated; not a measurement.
{"formula": "LaYZr2", "space_group": "P4mm", "property": "relaxed structure and formation energy", "method": {"name": "r²SCAN", "program": "dft", "known_error": "On alloys and other crystals with few anions or none in our tests, it missed measured formation enthalpies by 0.05 eV per atom and volumes by 1.5% on average. Its competing phases and elements may have used any of our builds. Put on one zero, their energies agreed within 0.13 meV per atom in nine of ten, but about one magnetic run in fifty ended in another state."}, "notes": ["The hull is built from a list of measured and predicted phases of these elements, in the same method. Most of those were relaxed by a learned potential and then loosely by DFT, which in a few left the potential's cell as it was.", "In our tests the cohesive energies of 22 transition metals missed by 0.4 eV per atom on average, and a compound carries its elements' errors in proportion.", "The states at the Fermi level are averaged over about 0.1 eV.", "A label such as Zr1 counts that element's sites, in the structure's order.", "Our list of phases has no other structure of this formula, so none was compared."], "caution": "Some of these results are doubtful; see the notes after them.", "structure": {"cell": {"a": 3.889, "c": 7.787}, "sites": [["La", "1a", 0, 0, 0], ["Y", "1b", 0.5, 0.5, 0.3308], ["Zr", "1a", 0, 0, 0.5746], ["Zr", "1b", 0.5, 0.5, 0.7383]], "relaxed_in": "r²SCAN", "before_relaxation": {"source": "a calculated one from the Alexandria database", "space_group": "P4mm", "cell": {"a": 3.897, "c": 7.63}, "sites": [["La", "1a", 0, 0, 0], ["Y", "1b", 0.5, 0.5, 0.325], ["Zr", "1a", 0, 0, 0.5692], ["Zr", "1b", 0.5, 0.5, 0.7384]]}}, "values": {"formation_energy_eV_per_atom": 0.147, "energy_above_hull_meV_per_atom": 147, "cohesive_energy_eV_per_atom": 4.71, "band_gap_eV": 0.0, "states_at_fermi_level_per_eV_per_atom": 1.04, "unenhanced_sommerfeld_coefficient_mJ_per_K2_per_mol_of_atoms": 2.46, "density_g_per_cm3": 5.78, "volume_Å3_per_atom": 29.45, "magnetic_order": "antiferromagnetic", "kind_of_order_is_decided_in_this_method": false, "net_moment_μB_per_formula_unit": 0.0, "dimensions_of_bonding": 3, "is_polar": true, "nearest_neighbours_Å": {"Zr–Zr": 3.03, "Y–Zr": 3.17, "La–Zr": 3.31}, "neighbours": {"La": "5 Zr (1 at 3.31 and 4 at 3.42 Å), 4 Y at 3.77 Å and 4 La at 3.89 Å", "Y": "5 Zr (1 at 3.17 and 4 at 3.34 Å), 4 La at 3.77 Å and 4 Y at 3.89 Å", "Zr1": "4 Zr at 3.03 Å, 1 La at 3.31 Å and 4 Y at 3.34 Å", "Zr2": "4 Zr at 3.03 Å, 1 Y at 3.17 Å and 4 La at 3.42 Å"}, "lowest_mixture_of_other_formulas": [{"formula": "Zr", "share_of_atoms": 0.5}, {"formula": "La", "share_of_atoms": 0.25}, {"formula": "Y", "share_of_atoms": 0.25}], "energy_above_that_mixture_meV_per_atom": 147}, "notes_on_the_results": {"notes": ["DFT reaches this structure both by itself and after a learned potential has taken the relaxation's first steps. No distortion of lower symmetry was looked for, except any that an order of spins or orbitals brings, so the crystal may be unstable against one.", "The formation energy is relative to double hcp La, hcp Y (ferromagnetic in r²SCAN, unlike the real metal; the moments lower that metal by about 40 meV per Y atom) and ω-Zr (lower in r²SCAN than its usual form).", "The magnetic order is undecided, since the lowest states are too close to rank with confidence. Only some starts reach its moments, and DFT often gives such a metal moments that the real one lacks, so this one's may not be real."]}, "run_times": {"relaxation_and_ground_state": ["The learned potential PET-MAD, first guess at the structure, which DFT may not use (4 atoms): 12 s on 4 vCPUs (AMD EPYC).", "r²SCAN single point, 21 runs: from 7 s (4 atoms, 300 k-points, light settings) to 61 s (8 atoms, 196 k-points, spin-polarised, light settings) on 4 vCPUs, summing to 7.0 min.", "r²SCAN single point, 2 runs (8 atoms, spin-polarised): 25 s (192 k-points, light settings) and 75 s (864 k-points) on 16 vCPUs (AMD EPYC).", "r²SCAN relaxation, 4 runs (4 atoms): from 9 s (128 k-points, 3 steps) to 66 s (294 k-points, spin-polarised, 8 steps) on 4 vCPUs, summing to 2.4 min.", "r²SCAN relaxation (4 atoms, 1,728 k-points, 5 steps): 16 s on 16 vCPUs (AMD EPYC).", "r²SCAN single point with band energies (8 atoms, 864 k-points, bands at 164 k-points, spin-polarised): 98 s on 16 vCPUs (AMD EPYC).", "Together these used 95 vCPU-minutes."]}}